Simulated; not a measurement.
{"material": "amorphous SiO₂/largely crystalline HfO₂ with an oxide layer of 75% Ge and 25% Ca", "family": "dipole layers between amorphous silica and largely crystalline hafnia", "design": {"dopant": "Ge", "codopant": "Ca", "share": 25}, "added_cations_1e14_per_cm2": {"Ca": 1.81, "Ge": 5.44}, "method": "Learned potentials made this structure. NEP89 quenched the two films, and PET-MAD relaxed them, and then, with every mass set to 25 u, melted the middle of the stack at 5000 K, held it at 3200 K for 4.5 ps, cooled it to 1400 K in 9 ps and then to 100 K, and relaxed it. r²SCAN at 500 eV (PAW, Γ point, dipole correction) then relaxed it for up to 12 steps, towards 0.12 eV/Å. Atoms tagged 0 stayed where the potentials put them, and those tagged 2 moved as one body. The undoped stacks' and crystalline oxides' values were calculated beforehand in the DFT code, with the same PAW files. A threshold shift is the vacuum step of a blank, which is the same stack with a layer of HfO₂, less this stack's.", "check_against_measurements": "This method missed its check: for six elements, differences between mean shifts were 0.32 V off, where 0.25 was allowed and predicting no change gives 0.44. That supports a large change's direction, and not its size. The other quantities are unchecked. No measured shift was compared for Ca. No measured shift was compared for Ge.", "limits": "There is no silicon channel, gate metal or fixed charge, and the layer was put at the interface by hand. The potentials have no explicit long-range electrostatics. PET-MAD's energies favour large dipoles more than r²SCAN's do, so it probably exaggerates differences between layers. The slab's free faces can set its gap. The melt's height is fixed by an assumed volume for each oxide, which the added thickness mostly repeats.", "note": "This is one small glass. Its step scatters from glass to glass by 0.6 to 1.2 V, depending on the layer, so only the mean of many is a prediction. A state's shares are as the DFT code divides it among the atoms, and another division would give other shares.", "zero_of_the_shifts": "The blank only adds HfO₂ to HfO₂, which should shift nothing, yet its vacuum step lies 0.26 ± 0.05 V from that of the stack with no layer, for an unknown cause. So the zero of these shifts is unsure by about that much, and those from the blank were mostly more negative than the measured ones. This layer's mean shift is negative from the blank and positive from the stack with no layer, so the calculation doesn't show which way it moves a threshold.", "threshold_shift_of_all_cells_V": {"mean": -0.26, "standard_error": 0.087, "cells": 128, "mean_from_the_stack_with_no_layer": 0.005}, "r2SCAN": {"vacuum_step_hafnia_less_silica_eV": -0.521, "slab_gap_eV": 3.744, "highest_filled_state_shares": {"Si": 0.0, "O": 0.95, "Hf": 0.05, "Ge": 0.0, "Ca": 0.0}, "lowest_empty_state_shares": {"Si": 0.02, "O": 0.55, "Hf": 0.34, "Ge": 0.08, "Ca": 0.01}, "threshold_shift_V": -0.952, "largest_force_left_eV_per_angstrom": 0.334, "dopants": {"Ca": {"effective_coordination_number": 5.11, "oxygen_bond_angstrom": 2.365, "share_of_its_oxygens_on_Si": 0.73, "share_of_its_oxygens_on_Hf": 0.55}, "Ge": {"effective_coordination_number": 3.96, "oxygen_bond_angstrom": 1.744, "share_of_its_oxygens_on_Si": 0.35, "share_of_its_oxygens_on_Hf": 0.45}}, "Si_O_Si_bridges": 41, "oxygens_on_one_Si": 14, "O_O_bonds": 0}, "structure_from_the_learned_potentials": {"cell_angstrom": [10.5, 10.5, 29.0], "elements": "Si Si O O O O O Si O O Si O O O Si O O O Si O O Si Si O O O O Si O O O O Si O Si O Si O Si O O O O O Si O Si Si Si O O Si Si O O O O O O Si O O O O O Si O Si Si O Si O O O O Hf O Hf Hf Hf O O O O O O Hf Hf Hf O O O Hf Hf Hf O O O O O Hf O O O O Hf Hf O O Hf O Hf O O O Hf Hf O O O Hf Hf O O Hf O Hf Hf O Hf O Hf O O O O O O O O O O O O O O O Ge O O Ge O O O O O Ge Ca O O O Ge Ge Ge Ca O", "tags": "0001110101000000110010010001101100011110110111111000000001011011000101102221221221121121121221121121222211112222121212121211112221221111111122221111111111111111111111", "positions_angstrom": [[7.484, 8.54, 6.219], [7.099, 0.85, 6.208], [1.597, 6.34, 5.877], [5.503, 0.498, 12.217], [4.905, 1.303, 15.707], [6.49, 2.582, 11.203], [4.735, 9.194, 8.886], [0.475, 9.503, 10.29], [6.748, 2.186, 5.341], [8.868, 1.515, 11.388], [2.865, 2.581, 6.344], [6.34, 3.605, 7.452], [8.898, 7.745, 6.266], [1.711, 3.65, 5.907], [1.023, 4.974, 6.518], [5.766, 0.5, 7.108], [0.911, 7.201, 12.956], [7.413, 4.586, 12.334], [5.43, 6.338, 5.983], [4.28, 2.982, 5.704], [8.59, 3.77, 10.06], [6.027, 9.98, 8.358], [9.657, 0.68, 8.038], [0.463, 2.918, 11.039], [5.428, 6.012, 7.598], [2.886, 7.628, 7.834], [1.308, 4.886, 8.12], [2.408, 9.959, 15.81], [2.117, 6.356, 9.983], [9.919, 5.189, 6.327], [6.716, 0.127, 9.721], [9.081, 6.506, 12.837], [6.574, 5.019, 8.235], [10.076, 2.051, 8.832], [5.82, 3.424, 5.911], [4.78, 1.564, 9.707], [5.921, 1.122, 10.774], [1.192, 9.02, 15.212], [10.291, 6.873, 11.787], [6.456, 7.503, 5.553], [3.604, 3.876, 10.192], [10.331, 5.761, 10.606], [7.07, 8.876, 7.767], [10.193, 8.304, 11.036], [7.192, 3.964, 10.836], [6.352, 4.901, 9.825], [7.543, 6.016, 13.1], [1.399, 1.645, 11.388], [4.907, 7.131, 12.656], [3.097, 2.569, 7.944], [2.08, 8.963, 5.748], [1.762, 10.338, 6.578], [2.645, 7.499, 6.229], [8.332, 1.097, 7.228], [2.472, 10.2, 8.022], [7.482, 9.965, 5.408], [10.321, 6.966, 8.277], [2.063, 8.967, 10.056], [4.007, 6.961, 5.54], [0.742, 5.966, 9.223], [0.768, 0.114, 11.496], [2.395, 1.121, 5.823], [9.944, 10.008, 9.169], [3.058, 10.482, 14.4], [0.201, 0.15, 6.908], [9.241, 6.435, 7.156], [7.943, 5.784, 7.848], [9.543, 2.479, 10.332], [3.154, 8.936, 8.756], [4.329, 6.453, 11.294], [3.462, 2.433, 9.48], [5.884, 4.93, 5.255], [5.656, 4.153, 21.728], [5.659, 7.654, 21.722], [8.184, 0.66, 21.923], [9.174, 5.902, 17.756], [8.181, 7.658, 21.92], [4.4, 0.653, 23.306], [5.393, 0.565, 19.591], [9.65, 4.156, 23.318], [2.93, 7.65, 21.913], [3.603, 9.038, 16.437], [5.798, 2.825, 17.744], [0.409, 0.666, 21.724], [6.377, 0.052, 17.943], [9.36, 7.516, 18.895], [4.401, 4.152, 23.311], [10.416, 7.606, 14.71], [5.077, 10.374, 14.084], [5.69, 2.406, 23.686], [2.181, 3.448, 17.401], [0.405, 4.154, 21.735], [9.65, 7.657, 23.306], [0.737, 7.827, 19.598], [1.739, 4.164, 19.19], [3.25, 2.399, 23.74], [1.914, 9.428, 20.103], [1.518, 2.316, 19.968], [0.441, 9.408, 23.669], [7.299, 5.125, 17.469], [1.818, 9.404, 22.201], [0.408, 7.652, 21.724], [2.934, 0.657, 21.915], [3.251, 9.402, 23.727], [2.828, 3.743, 14.746], [8.447, 9.786, 18.338], [5.712, 7.811, 19.665], [4.953, 4.512, 16.045], [8.5, 5.912, 23.739], [9.653, 0.658, 23.309], [5.66, 0.664, 21.726], [1.814, 2.404, 22.214], [4.283, 8.589, 12.904], [5.689, 9.405, 23.673], [2.127, 1.997, 12.772], [7.066, 5.906, 22.211], [1.58, 0.551, 18.995], [8.181, 4.157, 21.932], [7.172, 9.263, 19.962], [3.251, 5.906, 23.737], [3.857, 2.486, 17.124], [7.068, 9.408, 22.21], [10.379, 4.667, 18.53], [4.659, 7.043, 18.123], [6.898, 1.527, 16.579], [6.565, 2.339, 20.119], [4.398, 7.651, 23.301], [1.813, 5.901, 22.214], [8.502, 9.407, 23.738], [5.816, 4.103, 19.486], [0.44, 5.908, 23.685], [7.066, 2.408, 22.216], [8.147, 8.634, 16.741], [7.265, 0.453, 14.781], [3.711, 1.236, 18.721], [9.947, 6.287, 16.018], [10.367, 9.988, 18.838], [2.763, 6.383, 15.912], [6.611, 5.926, 20.029], [2.171, 4.866, 12.436], [8.502, 2.406, 23.745], [5.689, 5.905, 23.678], [0.442, 2.403, 23.688], [2.93, 4.153, 21.928], [4.526, 9.322, 19.882], [7.388, 3.149, 15.358], [6.01, 8.741, 14.792], [7.622, 9.22, 15.174], [3.92, 4.124, 19.179], [7.301, 5.831, 14.69], [1.583, 3.545, 13.481], [2.376, 1.461, 10.153], [6.535, 7.111, 12.495], [8.967, 8.789, 14.177], [1.708, 7.709, 17.898], [1.691, 6.054, 20.072], [3.272, 7.501, 17.203], [2.175, 9.156, 12.774], [1.977, 0.565, 16.914], [8.642, 0.967, 17.306], [10.448, 3.494, 13.894], [3.061, 5.304, 11.009], [6.729, 4.658, 15.883], [3.694, 5.227, 15.035], [8.588, 2.33, 13.474], [4.571, 6.018, 13.792]]}, "structure_after_r2SCAN": {"cell_angstrom": [10.5, 10.5, 29.0], "elements": "Si Si O O O O O Si O O Si O O O Si O O O Si O O Si Si O O O O Si O O O O Si O Si O Si O Si O O O O O Si O Si Si Si O O Si Si O O O O O O Si O O O O O Si O Si Si O Si O O O O Hf O Hf Hf Hf O O O O O O Hf Hf Hf O O O Hf Hf Hf O O O O O Hf O O O O Hf Hf O O Hf O Hf O O O Hf Hf O O O Hf Hf O O Hf O Hf Hf O Hf O Hf O O O O O O O O O O O O O O O Ge O O Ge O O O O O Ge Ca O O O Ge Ge Ge Ca O", "tags": "0001110101000000110010010001101100011110110111111000000001011011000101102221221221121121121221121121222211112222121212121211112221221111111122221111111111111111111111", "positions_angstrom": [[7.484, 8.54, 6.219], [7.099, 0.85, 6.208], [1.597, 6.34, 5.877], [5.69, 0.43, 12.248], [5.54, 1.212, 15.599], [6.296, 2.662, 11.07], [4.735, 9.194, 8.886], [0.487, 9.479, 10.306], [6.748, 2.186, 5.341], [8.572, 1.402, 11.214], [2.865, 2.581, 6.344], [6.34, 3.605, 7.452], [8.898, 7.745, 6.266], [1.711, 3.65, 5.907], [1.023, 4.974, 6.518], [5.766, 0.5, 7.108], [1.118, 7.225, 12.86], [7.534, 4.503, 12.303], [5.43, 6.338, 5.983], [4.28, 2.982, 5.704], [8.528, 3.723, 9.986], [6.027, 9.98, 8.358], [9.657, 0.68, 8.038], [0.146, 2.733, 11.327], [5.428, 6.012, 7.598], [2.886, 7.628, 7.834], [1.308, 4.886, 8.12], [2.843, 9.913, 15.651], [2.172, 6.373, 9.949], [9.919, 5.189, 6.327], [6.673, 0.208, 9.661], [9.298, 6.356, 12.813], [6.574, 5.019, 8.235], [10.076, 2.051, 8.832], [5.82, 3.424, 5.911], [4.506, 1.359, 9.952], [5.903, 1.117, 10.8], [1.659, 8.929, 15.092], [10.45, 6.834, 11.769], [6.456, 7.503, 5.553], [3.666, 3.884, 10.124], [10.435, 5.683, 10.599], [7.07, 8.876, 7.767], [10.245, 8.206, 10.929], [7.161, 3.96, 10.81], [6.367, 4.966, 9.827], [7.747, 5.954, 13.018], [1.336, 1.626, 11.389], [5.163, 7.031, 12.542], [3.097, 2.569, 7.944], [2.08, 8.963, 5.748], [1.762, 10.338, 6.578], [2.645, 7.499, 6.229], [8.332, 1.097, 7.228], [2.472, 10.2, 8.022], [7.482, 9.965, 5.408], [10.321, 6.966, 8.277], [2.112, 8.996, 10.08], [4.007, 6.961, 5.54], [0.778, 5.976, 9.213], [0.79, 0.071, 11.528], [2.395, 1.121, 5.823], [9.97, 10.022, 9.182], [3.381, 10.569, 14.26], [0.201, 0.15, 6.908], [9.241, 6.435, 7.156], [7.943, 5.784, 7.848], [9.39, 2.38, 10.288], [3.154, 8.936, 8.756], [4.395, 6.556, 11.188], [3.384, 2.417, 9.5], [5.884, 4.93, 5.255], [6.57, 4.082, 21.416], [6.572, 7.582, 21.409], [9.097, 0.588, 21.61], [9.792, 5.723, 17.604], [9.094, 7.587, 21.607], [5.313, 0.582, 22.993], [6.226, 0.511, 19.289], [10.563, 4.084, 23.005], [3.843, 7.579, 21.6], [4.207, 9.047, 16.025], [6.613, 2.659, 17.547], [1.323, 0.595, 21.412], [7.17, -0.148, 17.627], [10.119, 7.453, 18.493], [5.315, 4.08, 22.999], [10.725, 7.652, 14.697], [5.4, 10.266, 14.119], [6.603, 2.334, 23.373], [2.885, 3.441, 17.188], [1.319, 4.082, 21.422], [10.563, 7.585, 22.994], [1.498, 7.779, 19.294], [2.431, 4.131, 18.965], [4.164, 2.328, 23.428], [2.767, 9.301, 19.808], [2.371, 2.289, 19.744], [1.355, 9.337, 23.356], [7.874, 4.974, 17.339], [2.732, 9.333, 21.889], [1.321, 7.581, 21.412], [3.847, 0.585, 21.603], [4.164, 9.33, 23.414], [3.379, 3.588, 14.533], [9.279, 9.647, 17.963], [6.556, 7.765, 19.364], [5.498, 4.328, 15.895], [9.414, 5.84, 23.427], [10.567, 0.586, 22.997], [6.574, 0.592, 21.414], [2.728, 2.332, 21.902], [4.569, 8.433, 13.036], [6.603, 9.333, 23.361], [2.33, 1.977, 12.588], [7.979, 5.835, 21.898], [2.307, 0.475, 18.886], [9.095, 4.085, 21.619], [8.057, 9.152, 19.633], [4.165, 5.835, 23.425], [4.605, 2.512, 17.056], [7.982, 9.337, 21.897], [11.036, 4.542, 18.394], [5.475, 7.096, 17.775], [7.646, 1.409, 16.335], [7.465, 2.267, 19.821], [5.312, 7.58, 22.988], [2.727, 5.829, 21.901], [9.416, 9.336, 23.425], [6.693, 4.028, 19.196], [1.354, 5.837, 23.373], [7.979, 2.336, 21.904], [9.196, 8.666, 16.135], [8.002, 0.533, 14.491], [4.462, 1.1, 18.514], [10.438, 6.098, 15.835], [11.085, 9.869, 18.744], [3.462, 6.315, 15.732], [7.526, 5.879, 19.718], [2.319, 4.848, 12.378], [9.416, 2.335, 23.432], [6.603, 5.834, 23.365], [1.355, 2.332, 23.376], [3.844, 4.081, 21.616], [5.407, 9.278, 19.669], [7.997, 3.118, 15.172], [6.65, 8.786, 14.69], [8.285, 9.304, 14.702], [4.782, 3.959, 18.827], [7.564, 5.857, 14.626], [1.959, 3.485, 13.479], [2.029, 1.684, 9.964], [6.784, 7.048, 12.325], [9.51, 8.813, 13.606], [2.49, 7.752, 17.616], [2.546, 6.018, 19.741], [4.045, 7.512, 16.902], [2.499, 9.137, 12.659], [2.47, 0.408, 16.847], [9.408, 0.897, 17.066], [10.898, 3.389, 14.087], [3.173, 5.335, 10.945], [7.263, 4.555, 15.749], [4.232, 5.05, 14.88], [9.093, 2.338, 13.309], [4.992, 5.726, 13.496]]}, "run_times": ["melt and quench of 2 cells with the learned potential PET-MAD, 64 runs (166 atoms): 2,285 to 4,811 s each on 4 vCPUs (AMD EPYC, Intel Xeon).", "r²SCAN relaxation, 128 runs (166 atoms): 95 to 694 s each on 16 vCPUs (AMD EPYC, Intel Xeon).", "HSE06 single point, 4 runs (166 atoms): 393 to 558 s each on 16 vCPUs (AMD EPYC)."]}